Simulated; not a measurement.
{"formula": "Ce6BiS12", "space_group": "R-3", "property": "band gap", "method": {"name": "HSE06, without phonons or spin–orbit coupling", "program": "dft", "known_error": "In our tests HSE06 left no gap in two magnets that are measured to have one of about 1 eV or more."}, "notes": ["The calculation keeps the crystal's symmetry, so it could miss a gap that needs orbitals or charges to order, or atoms to pair.", "The remaining notes are on the crystal's structure and ground state.", "r²SCAN leaves the 4f electron of trivalent Ce at the Fermi level, which can make an insulator a metal. A partly filled 4f shell has several states in r²SCAN, and a calculation can end in one that is up to 0.1 eV per atom above the lowest.", "r²SCAN+rVV10 can give a metal moments that are too large, or that the real one lacks, and can choose the wrong order."], "caution": "Some of these results are doubtful; see the notes after them.", "structure": {"cell": {"a": 12.3, "c": 11.285}, "sites": [["Ce", "18f", 0.0491, 0.2653, 0.6471], ["Bi", "3a", 0, 0, 0], ["S", "18f", 0.035, 0.2185, 0.3954], ["S", "18f", 0.0484, 0.2156, 0.8885]], "relaxed_in": "r²SCAN+rVV10", "starting_structure": "a calculated one from the Alexandria database"}, "values": {"band_gap_eV": 0.0, "sizes_of_the_largest_moments_within_atomic_spheres_μB": {"Ce": 0.84, "S": 0.12}}, "ground_state": {"method": "r²SCAN+rVV10", "program": "dft", "energy_above_hull_meV_per_atom": 64, "band_gap_eV": 0.0, "band_gap_with_spin_orbit_eV": 0.0, "magnetic_order": "ferromagnetic", "kind_of_order_is_decided_in_this_method": false}, "notes_on_the_results": {"notes": ["It isn't counted as a half-metal in HSE06: the minority spin has a gap of 0.19 eV, but the Fermi level lies at or beyond its upper edge.", "HSE06's state is the lower of two that were found with the d or f orbitals filled differently, by 3 meV per atom.", "HSE06's run for the gap ends with other moments than the ground state's: the net moment per formula unit goes from 3.00 to 4.43 μB.", "The remaining notes are on the crystal's structure and ground state.", "The magnetic order is undecided, since the lowest states are too close to rank with confidence."]}, "run_times": {"this_property": ["HSE06 single point with band energies, 2 runs (19 atoms, 54 k-points, bands at 8 k-points, spin-polarised): 32 to 33 min each on 32 vCPUs (Intel Xeon).", "PBEsol+U single point, with its SCF unconverged, 2 runs (19 atoms, 2×2×2 k-mesh, spin-polarised): 8.4 to 8.5 min each on 4 vCPUs (Intel Xeon).", "PBEsol+U single point, 2 runs (19 atoms, 2×2×2 k-mesh, spin-polarised): 30 s to 12 min each on 4 vCPUs (Intel Xeon).", "PBEsol+U search for the lowest filling of the orbitals (19 atoms, 2×2×2 k-mesh, spin-polarised, light settings): 2.2 min on 4 vCPUs (Intel Xeon).", "Together these used 37 vCPU-hours."]}}